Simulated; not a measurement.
{"formula": "LaAu2Zn3", "space_group": "P6/mmm", "property": "Bader charges", "method": {"name": "r²SCAN, with Bader's analysis of the density", "program": "our DFT code", "known_error": "In our tests on over 100 crystals, our DFT code's and VASP's mean charges of an element differed by 0.01 e in the median, and by about 0.3 e at most, in perchlorates, where our DFT code's match a calculation with all the electrons."}, "notes": ["A Bader charge is not an oxidation state: in a salt it's usually smaller, and in an alloy it also counts how the atoms share the space.", "Our own script averages the atoms' charges, and gives any maximum of the density on a bond between two like atoms of a non-metal or metalloid to those atoms.", "Electrons between the atoms, as in an electride, count as an atom's unless the density has a maximum there.", "The values leave out spin–orbit coupling."], "values": {"mean_charges_e": {"La": 1.55, "Au": -0.91, "Zn": 0.09}, "mean_basin_volumes_Å3": {"La": 22.4, "Au": 22.2, "Zn": 16.0}}, "structure": {"cell": {"a": 5.478, "c": 4.424}, "sites": [["La", "1a", 0, 0, 0], ["Au", "2c", "1/3", "2/3", 0], ["Zn", "3g", 0.5, 0, 0.5]], "relaxed_in": "r²SCAN", "starting_structure": "a calculated one from the Open Quantum Materials Database"}, "ground_state": {"method": "r²SCAN", "program": "our DFT code", "energy_above_hull_meV_per_atom": 5, "magnetic_order": "none"}, "run_times": {"this_property": ["Our DFT code, r²SCAN single point with Bader charges (6 atoms, 891 k-points): 14 s on 4 vCPUs (AMD EPYC)."]}}